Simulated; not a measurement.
{"title": "On α-cristobalite SiO₂(101) with 4.9 F per nm², AlCl₃ hands one Cl to one Si atom, and leaves with one of the surface's halogen atoms", "sort": "barrier of a ligand exchange", "process": "A model of a step in thermal atomic layer etching. Materials and reagents are varied systematically, so this pair needn't be a known or workable etch.", "equation": "F* + AlCl₃ → Cl* + AlFCl₂", "notation": "A star marks what is bound to the surface. Each gas is the one written molecule, though some would condense or form dimers, as those of Al and Ga do strongly.", "surface": "α-cristobalite SiO₂(101) with 4.9 F per nm². The reacting atom is one of the top Si atoms, chosen for its bonds to F. It starts with 3 O and 1 F as neighbours, of which 1 F is terminal. Only paths that hand the ligand to that atom were searched.", "series": [{"series": "On fluorides and fluorinated surfaces, AlCl₃ hands one Cl to a metal atom, and leaves with one of the surface's halogen atoms", "what_changes": "the surface", "here": "α-cristobalite SiO₂(101) with 4.9 F per nm²"}, {"series": "On α-cristobalite SiO₂(101) with 4.9 F per nm², a reagent hands one Cl to one Si atom, and leaves with one of the surface's halogen atoms", "what_changes": "the reagent", "here": "AlCl₃"}, {"series": "On α-cristobalite SiO₂(101) with 4.9 F per nm², MCl₃ hands one Cl to one Si atom, and leaves with one of the surface's halogen atoms", "what_changes": "the central atom M", "here": "Al"}, {"series": "On α-cristobalite SiO₂(101) with 4.9 F per nm², a compound of Al hands one Cl to one Si atom, and leaves with one of the surface's halogen atoms", "what_changes": "the ligands that stay", "here": "AlCl₃"}, {"series": "On α-cristobalite SiO₂(101) with 4.9 F per nm², AlL₃ hands one L to one Si atom, and leaves with one of the surface's halogen atoms", "what_changes": "the ligand L", "here": "Cl"}], "method": {"slab": "The slab was cut from the bulk crystal, with two sheets of tetrahedra. Its lowest layers are held at the bulk's places, and their cut bonds are capped with H. Its top was annealed with the learned potential PET-MAD-S 1.6, and r²SCAN+rVV10 then chose among several forms. For this record DFT relaxed all but the 40 held atoms of the slab's 104 (Si₃₂H₈O₅₆F₈), in a periodic cell of 12.86 by 12.86 Å at 99° (1.63 nm²) that is 25 Å high.", "dft": "Plane-wave PAW DFT, with a cutoff of 570 eV (around which the plane waves fade out), the Γ point alone, Gaussian smearing of 0.02 eV and a dipole correction. Each gas is one molecule in a box, at the same cutoff. Structures were converged on r²SCAN+rVV10's own forces, to 0.03 eV/Å unless a doubt says otherwise, by our optimiser, in which a learned potential only chooses the next point. Each energy is then a single point with a search for lower electronic states, magnetic ones included. The values in HSE06-D3(BJ), rev-vdW-DF2, RPBE and ωB97M-V are such single points on r²SCAN+rVV10's structures, and not those methods' own minima or saddles. RPBE has no dispersion term, so can put a state that dispersion binds, as it does a large adsorbed molecule, far too high.", "search": "Paths were searched with the potential PET-MAD (PET-MAD-S 1.6, learned from r²SCAN without spin), with D3(BJ) added. From 3 choices of reacting atoms it relaxed 260 poses with the bonds half made, tried to climb from 43 of them to saddles, and drove the bonds from 20 other starts, and found 41 paths, repeats included. 5 of the lowest paths were then tried in DFT. The record gives one that runs downhill from the gas if there is one, and otherwise the lowest, preferring those without side reactions. Each saddle has a negative curvature in DFT, and was followed down on both sides. A lower path, or another reaction altogether, may exist. Any barrier between the gas and the path's start wasn't searched for in DFT. Where a path's products lie above its saddle, it was ranked mostly by their energy in the potential. The potential also searched for deeper bound states, from about 30 starts in which the ligand had already passed. By the potential, none was deep enough for its rise to the products to exceed the path's largest.", "clusters": "A value “on a cluster” is the slab's in ωB97M-V, plus the named method's less ωB97M-V's on H6AlCl3F2O3Si2, which is cut from each structure around the reacting atoms, with H on its 6 cut bonds. A gas is its own cluster. Those runs are the DFT code's, all-electron and scalar-relativistic, with the functionals in x2c-TZVPPall with added diffuse functions, and with no counterpoise correction. CCSD(T) is on restricted Hartree–Fock orbitals, with a frozen core and frozen natural orbitals, in x2c-TZVPPall, and MP2 adds the step to x2c-QZVPPall with diffuse functions, without extrapolating. Whatever the cluster leaves out, such as most of a molecule's binding by dispersion, stays the hybrid's. As a test of the cut, the change from r²SCAN+rVV10 to ωB97M-V in the barrier differs by 0.00 eV between cluster and slab, or 0% of that value.", "zero_point_terms": "They are harmonic, from the vibrations of 9 atoms at and around the reacting bonds, with all the others held.", "warnings": "The optimiser's points go through the program's interface for dynamics, which can warn of a trajectory's energy whenever the search jumps to an unrelated structure. A real change of electronic state at a given structure shows against its single point, and is then listed as a doubt."}, "known_errors": ["This sort missed our check against the temperatures at which chlorosilanes begin to exchange Cl for F on fluoride powders, which tests only an order. Over 14 cases, the path's highest point over the free reagent in r²SCAN+rVV10 put 16 of 22 like pairs (73%) in the measured order, where the mark was 75% and chance gives 50%. No other reagent or sort of surface was tested. Si(CH₃)₄, which doesn't react, lay above SiCl₄ on 5 of the 5 fluorides that have both values, where the mark was 5 of 6. No single step's measured barrier was found.", "A search with twice the effort and another seed led DFT to a highest saddle or a product over 0.1 eV lower in 8 of 28 repeated cases (by up to 1.19 eV), and to another sort of outcome in 3. On bare oxides alone, it found a lower one in 4 of 7. A finer k-mesh changed 14 cases' energies by 0.003 eV on average (0.4% of their mean size), and by at most 0.01.", "Molecules and crystals passed our check of the changes between like cases, against measured or tabulated enthalpies, which include the vibrations that these energies lack. r²SCAN+rVV10's mean errors, with their shares of the enthalpies' mean size, were 0.17 eV (5%) for 19 sublimations of halides, 0.10 eV (9%) for 13 gaseous dimers and adducts, 0.31 eV (33%) for 9 gas reactions that each exchange two to four F for Cl (half of it from InF₃ alone) and 0.33 eV (35%) for 4 reactions that form gaseous acetylacetonates. In the first two groups its values mostly lie above the enthalpies. On r²SCAN+rVV10's structures the four shares were 4, 8, 50 and 52% in HSE06-D3(BJ); 11, 10, 39 and 46% in rev-vdW-DF2; 43, 42, 41 and 53% in RPBE; 4, 5, 35 and 24% in ωB97M-V.", "Energies are electronic ones, extrapolated to no smearing, with no zero-point, thermal or entropy terms and no spin–orbit coupling. They hold for this slab and coverage, and the slab's size wasn't varied for this case."], "reacting_bonds": {"site_and_mechanism": "Al goes to a terminal F of the same Si atom", "bonds_to_form": ["Cl106–Si82", "Al105–F102"], "bonds_to_break": ["Al105–Cl106"], "bonds_free_to_break_or_stay": ["F102–Si82"]}, "outcome": "Two saddles were found on the path. The step's largest rise is from the path's start to the products apart.", "values": [{"quantity": "barrier", "definition": "The energy of saddle 1 less that of the path's start. It's the path's largest rise from a minimum to a later saddle.", "eV": {"r²SCAN+rVV10": 0.89, "CCSD(T) on a cluster": 1.0, "HSE06-D3(BJ)": 0.89, "rev-vdW-DF2": 0.82, "RPBE": 0.92, "ωB97M-V": 0.91}, "agreement": "The slab's 4 methods with dispersion span 0.09 eV, or 10% of r²SCAN+rVV10's value.", "zero_point_term_to_add_eV": {"r²SCAN+rVV10": -0.01}}, {"quantity": "saddle's energy from the gas", "definition": "The energy of saddle 1 less that of the reactants apart. It's negative where the saddle lies below the gas's level.", "eV": {"r²SCAN+rVV10": 0.18, "CCSD(T) on a cluster": 0.33, "HSE06-D3(BJ)": 0.16, "rev-vdW-DF2": 0.27, "RPBE": 0.93, "ωB97M-V": 0.2}, "agreement": "The slab's 4 methods with dispersion agree on the sign, and span 0.11 eV, or 61% of r²SCAN+rVV10's value. RPBE, without dispersion, has the same sign as r²SCAN+rVV10.", "zero_point_term_to_add_eV": {"r²SCAN+rVV10": 0.01}}, {"quantity": "reverse barrier", "definition": "The energy of saddle 1 less that of the path's end. It's the largest such rise on the way back from the path's end.", "eV": {"r²SCAN+rVV10": 0.7, "CCSD(T) on a cluster": 0.81, "HSE06-D3(BJ)": 0.7, "rev-vdW-DF2": 0.66, "RPBE": 0.63, "ωB97M-V": 0.73}, "agreement": "The slab's 4 methods with dispersion span 0.07 eV, or 10% of r²SCAN+rVV10's value.", "zero_point_term_to_add_eV": {"r²SCAN+rVV10": 0.0}}, {"quantity": "largest rise", "definition": "Each method's own largest rise from one state to a later one, between the reactants and the products, among the states that it calculated. In r²SCAN+rVV10 it's from the path's start to the products apart.", "eV": {"r²SCAN+rVV10": 1.02, "CCSD(T) on a cluster": 1.0, "HSE06-D3(BJ)": 1.0, "rev-vdW-DF2": 0.82, "RPBE": 0.93, "ωB97M-V": 0.99}, "agreement": "The slab's 4 methods with dispersion span 0.20 eV, or 20% of r²SCAN+rVV10's value.", "zero_point_term_to_add_eV": {"r²SCAN+rVV10": -0.03}}, {"quantity": "adsorption energy", "definition": "The energy of the path's start less that of the reactants apart. It's negative where the gas binds. That state is a chemically bound adduct, with Al105–F102 formed. Only places near the reacting sites were searched.", "eV": {"r²SCAN+rVV10": -0.71, "CCSD(T) on a cluster": -0.67, "HSE06-D3(BJ)": -0.74, "rev-vdW-DF2": -0.55, "RPBE": 0.01, "ωB97M-V": -0.71}, "agreement": "The slab's 4 methods with dispersion agree on the sign, and span 0.19 eV, or 27% of r²SCAN+rVV10's value.", "zero_point_term_to_add_eV": {"r²SCAN+rVV10": 0.02}}, {"quantity": "reaction energy", "definition": "The energy of the products apart less that of the reactants apart. It's negative where the step releases energy. The surface after was relaxed from this path's end, and may not be in its lowest form.", "eV": {"r²SCAN+rVV10": 0.3, "CCSD(T) on a cluster": 0.3, "HSE06-D3(BJ)": 0.26, "rev-vdW-DF2": 0.24, "RPBE": 0.31, "ωB97M-V": 0.28}, "agreement": "The slab's 4 methods with dispersion agree on the sign, and span 0.06 eV, or 20% of r²SCAN+rVV10's value. RPBE, without dispersion, has the same sign as r²SCAN+rVV10.", "zero_point_term_to_add_eV": {"r²SCAN+rVV10": -0.01}}, {"quantity": "reaction energy before anything leaves", "definition": "The energy of the path's end less that of the reactants apart.", "eV": {"r²SCAN+rVV10": -0.53, "CCSD(T) on a cluster": -0.48, "HSE06-D3(BJ)": -0.55, "rev-vdW-DF2": -0.39, "RPBE": 0.29, "ωB97M-V": -0.52}, "agreement": "The slab's 4 methods with dispersion agree on the sign, and span 0.16 eV, or 30% of r²SCAN+rVV10's value. RPBE, without dispersion, has the opposite sign to r²SCAN+rVV10.", "zero_point_term_to_add_eV": {"r²SCAN+rVV10": 0.01}}, {"quantity": "desorption energy of what leaves", "definition": "The energy of the products apart less that of the path's end. It includes the surface's relaxation afterwards, and no barrier to it was searched for.", "eV": {"r²SCAN+rVV10": 0.83, "CCSD(T) on a cluster": 0.77, "HSE06-D3(BJ)": 0.81, "rev-vdW-DF2": 0.62, "RPBE": 0.01, "ωB97M-V": 0.8}, "agreement": "The slab's 4 methods with dispersion agree on the sign, and span 0.21 eV, or 25% of r²SCAN+rVV10's value.", "zero_point_term_to_add_eV": {"r²SCAN+rVV10": -0.03}}], "rate_constants": {"about": "log₁₀ of rates in s⁻¹ over one saddle at one site, by harmonic transition-state theory. Each takes its method's energies, and r²SCAN+rVV10's quantum vibrations of the atoms that the zero-point terms cover, with those under 50 cm⁻¹ raised to that. The spread is that of the methods with dispersion. It isn't the whole error, since tunnelling, other paths, anharmonic motion and the other atoms' entropy are left out. None is given where a barrier is too low for the theory, or from a molecule that the method binds by under 3kT. They haven't been checked against measurements, and aren't rates of growth or etching.", "tables": [{"of": "From the gas over saddle 1. It's for a free site and an ideal gas at 1 Torr, and holds while adsorbed molecules mostly desorb again. None is given where they would mostly fill the site. The products lie above this saddle, so the whole step can be far slower.", "rates": [{"celsius": 150, "log10_per_second": {"r²SCAN+rVV10": -2.2, "CCSD(T) on a cluster": -4.1, "HSE06-D3(BJ)": -2.0, "rev-vdW-DF2": -3.3, "RPBE": -11.2, "ωB97M-V": -2.6}, "spread_in_decades": 2.1}, {"celsius": 250, "log10_per_second": {"r²SCAN+rVV10": -1.7, "CCSD(T) on a cluster": -3.2, "HSE06-D3(BJ)": -1.5, "rev-vdW-DF2": -2.6, "RPBE": -8.9, "ωB97M-V": -1.9}, "spread_in_decades": 1.7}, {"celsius": 350, "log10_per_second": {"r²SCAN+rVV10": -1.3, "CCSD(T) on a cluster": -2.5, "HSE06-D3(BJ)": -1.1, "rev-vdW-DF2": -2.0, "RPBE": -7.3, "ωB97M-V": -1.5}, "spread_in_decades": 1.4}]}, {"of": "From the path's start over saddle 1. The molecule can desorb instead, so this doesn't rank gases by how readily they react. The products lie above this saddle, so the whole step can be far slower.", "rates": [{"celsius": 150, "log10_per_second": {"r²SCAN+rVV10": 1.6, "CCSD(T) on a cluster": 0.3, "HSE06-D3(BJ)": 1.5, "rev-vdW-DF2": 2.4, "RPBE": null, "ωB97M-V": 1.3}, "spread_in_decades": 2.1}, {"celsius": 250, "log10_per_second": {"r²SCAN+rVV10": 3.6, "CCSD(T) on a cluster": 2.5, "HSE06-D3(BJ)": 3.5, "rev-vdW-DF2": 4.3, "RPBE": null, "ωB97M-V": 3.3}, "spread_in_decades": 1.8}, {"celsius": 350, "log10_per_second": {"r²SCAN+rVV10": 4.9, "CCSD(T) on a cluster": 4.0, "HSE06-D3(BJ)": 4.9, "rev-vdW-DF2": 5.5, "RPBE": null, "ωB97M-V": 4.7}, "spread_in_decades": 1.5}]}, {"of": "Backwards from the path's end over saddle 1. The molecule can desorb instead, so this doesn't rank gases by how readily they react.", "rates": [{"celsius": 150, "log10_per_second": {"r²SCAN+rVV10": 3.6, "CCSD(T) on a cluster": 2.4, "HSE06-D3(BJ)": 3.6, "rev-vdW-DF2": 4.1, "RPBE": null, "ωB97M-V": 3.3}, "spread_in_decades": 1.7}, {"celsius": 250, "log10_per_second": {"r²SCAN+rVV10": 5.2, "CCSD(T) on a cluster": 4.2, "HSE06-D3(BJ)": 5.2, "rev-vdW-DF2": 5.6, "RPBE": null, "ωB97M-V": 5.0}, "spread_in_decades": 1.4}, {"celsius": 350, "log10_per_second": {"r²SCAN+rVV10": 6.3, "CCSD(T) on a cluster": 5.4, "HSE06-D3(BJ)": 6.3, "rev-vdW-DF2": 6.6, "RPBE": null, "ωB97M-V": 6.1}, "spread_in_decades": 1.2}]}]}, "notes": ["The bond Al105–F102 is already made at the path's start, so the reagent is chemically bound there, and any barrier to that bond's forming is unknown."], "states": {"about": "All of these are r²SCAN+rVV10's, unless a key names another method. An atom's number is its place in the cell, and a bonded neighbour is any atom within about 1.3 times the sum of the covalent radii, which at a saddle can be a mere contact. Energies count from the surface before the step, with any arriving gas far away. An imaginary wavenumber is from DFT's curvature along a direction that the optimiser's model gave, so its size is a lower limit. A slab's gap and edges are those of the whole thin slab at its k-points, surface states and underside included, so they aren't the material's own. Where a molecule has no bound empty level, its LUMO is a state of its box. The dipole is the whole cell's, and is positive where its positive end is on top.", "in_order": [{"state": "the surface before the step", "is": "a minimum", "lengths_Å": {"F102–Si82": 1.57}, "bonded_neighbours_Å": {"Si82": "F102 1.57, O86 1.61, O80 1.61, O58 1.62", "F102": "Si82 1.57"}, "bader_charges_e": {"Si82": 3.37, "F102": -0.86}, "gap_eV": {"r²SCAN+rVV10": 7.07, "HSE06-D3(BJ)": 8.23}, "band_edges_from_the_vacuum_eV": {"r²SCAN+rVV10": {"highest_filled": -9.39, "lowest_empty": -2.32}, "HSE06-D3(BJ)": {"highest_filled": -10.29, "lowest_empty": -2.06}}, "dipole_e_Å": -1.07}, {"state": "the arriving gas", "is": "a molecule of AlCl₃", "lengths_Å": {"Al105–Cl106": 2.07}, "bonded_neighbours_Å": {"Al105": "Cl107 2.07, Cl108 2.07, Cl106 2.07", "Cl106": "Al105 2.07"}, "bader_charges_e": {"Al105": 2.44, "Cl106": -0.81}, "homo_lumo_gap_eV": {"r²SCAN+rVV10": 6.51, "HSE06-D3(BJ)": 7.14}}, {"state": "the path's start", "is": "a minimum", "energy_eV": -0.71, "lengths_Å": {"Cl106–Si82": 3.56, "Al105–F102": 1.97, "Al105–Cl106": 2.11, "F102–Si82": 1.63}, "bonded_neighbours_Å": {"Si82": "O86 1.59, O80 1.59, O58 1.60, F102 1.63", "F102": "Si82 1.63, Al105 1.97", "Al105": "F102 1.97, Cl107 2.08, Cl108 2.10, Cl106 2.11", "Cl106": "Al105 2.11"}, "bader_charges_e": {"Si82": 3.37, "F102": -0.91, "Al105": 2.49, "Cl106": -0.82, "sum over the atoms from the gas": 0.03}, "gap_eV": {"r²SCAN+rVV10": 5.39, "HSE06-D3(BJ)": 6.31}, "dipole_e_Å": -1.56}, {"state": "saddle 1", "is": "a saddle", "energy_eV": 0.18, "lengths_Å": {"Cl106–Si82": 2.29, "Al105–F102": 1.76, "Al105–Cl106": 2.26, "F102–Si82": 1.91}, "angles_deg": {"Al105–Cl106–Si82": 86, "F102–Si82–Cl106": 76, "Cl106–Al105–F102": 80, "Si82–F102–Al105": 116}, "imaginary_wavenumber_per_cm": 40, "bonded_neighbours_Å": {"Si82": "O86 1.61, O58 1.63, O80 1.63, F102 1.91, Cl106 2.29", "F102": "Al105 1.76, Si82 1.91", "Al105": "F102 1.76, Cl107 2.07, Cl108 2.07, Cl106 2.26", "Cl106": "Al105 2.26, Si82 2.29"}, "bader_charges_e": {"Si82": 3.31, "F102": -0.9, "Al105": 2.5, "Cl106": -0.78}, "gap_eV": {"r²SCAN+rVV10": 5.97, "HSE06-D3(BJ)": 6.87}, "dipole_e_Å": -1.06}, {"state": "intermediate 1", "is": "a minimum", "energy_eV": -0.38, "lengths_Å": {"Cl106–Si82": 2.08, "Al105–F102": 1.65, "Al105–Cl106": 2.53, "F102–Si82": 3.62}}, {"state": "saddle 2", "is": "a saddle", "energy_eV": -0.18, "lengths_Å": {"Cl106–Si82": 2.02, "Al105–F102": 1.64, "Al105–Cl106": 3.79, "F102–Si82": 3.84}, "angles_deg": {"Al105–Cl106–Si82": 93, "F102–Si82–Cl106": 72, "Cl106–Al105–F102": 75, "Si82–F102–Al105": 98}, "imaginary_wavenumber_per_cm": 28, "bonded_neighbours_Å": {"Si82": "O86 1.61, O80 1.61, O58 1.62, Cl106 2.02", "F102": "Al105 1.64", "Al105": "F102 1.64, Cl107 2.06, Cl108 2.06", "Cl106": "Si82 2.02"}, "bader_charges_e": {"Si82": 3.3, "F102": -0.88, "Al105": 2.5, "Cl106": -0.78}, "gap_eV": {"r²SCAN+rVV10": 6.35, "HSE06-D3(BJ)": 7.23}, "dipole_e_Å": -0.98}, {"state": "the path's end", "is": "a minimum", "energy_eV": -0.53, "lengths_Å": {"Cl106–Si82": 2.01, "Al105–F102": 1.66, "Al105–Cl106": 5.01, "F102–Si82": 4.19}, "bonded_neighbours_Å": {"Si82": "O86 1.61, O80 1.62, O58 1.62, Cl106 2.01", "F102": "Al105 1.66", "Al105": "F102 1.66, F99 1.96, Cl107 2.07, Cl108 2.08", "Cl106": "Si82 2.01"}, "bader_charges_e": {"Si82": 3.3, "F102": -0.88, "Al105": 2.53, "Cl106": -0.77}, "gap_eV": {"r²SCAN+rVV10": 5.74, "HSE06-D3(BJ)": 6.69}, "dipole_e_Å": -1.35, "other_bonds_since_the_reactants": "F99–Al105 formed"}, {"state": "the surface after the step", "is": "a minimum", "lengths_Å": {"Cl106–Si82": 2.01}, "bonded_neighbours_Å": {"Si82": "O86 1.61, O80 1.61, O58 1.62, Cl106 2.01", "Cl106": "Si82 2.01"}, "bader_charges_e": {"Si82": 3.3, "Cl106": -0.77}, "gap_eV": {"r²SCAN+rVV10": 6.83, "HSE06-D3(BJ)": 7.82}, "band_edges_from_the_vacuum_eV": {"r²SCAN+rVV10": {"highest_filled": -9.06, "lowest_empty": -2.23}, "HSE06-D3(BJ)": {"highest_filled": -9.79, "lowest_empty": -1.97}}, "dipole_e_Å": -0.99}, {"state": "the leaving gas", "is": "a molecule of AlCl₂F", "lengths_Å": {"Al105–F102": 1.63}, "bonded_neighbours_Å": {"F102": "Al105 1.63", "Al105": "F102 1.63, Cl108 2.06, Cl107 2.06"}, "bader_charges_e": {"F102": -0.87, "Al105": 2.5}, "homo_lumo_gap_eV": {"r²SCAN+rVV10": 6.72, "HSE06-D3(BJ)": 7.37}}]}, "structures": {"about": "Positions in Å of the reacting groups and the atoms that hold them, with the vacuum along +z. The minima and saddles are r²SCAN+rVV10's. The slab is periodic in its plane, so two bonded atoms may be printed a cell apart.", "the path's start": "O58 3.63 1.45 11.76; O80 2.16 3.52 12.38; Si82 3.50 2.73 12.71; O86 4.81 3.63 12.77; F99 8.80 4.73 13.78; F102 3.35 2.16 14.23; Al105 4.04 2.90 15.92; Cl106 3.49 4.90 15.54; Cl107 2.90 1.81 17.28; Cl108 6.06 2.42 15.67", "saddle 1": "O58 3.68 1.45 11.87; O80 2.36 3.52 12.30; Si82 3.61 2.69 12.93; O86 4.87 3.68 12.87; F99 8.81 4.72 13.76; F102 4.56 1.54 14.13; Al105 4.27 1.82 15.85; Cl106 2.59 3.03 14.95; Cl107 3.58 0.14 16.83; Cl108 5.75 3.04 16.63", "saddle 2": "O58 3.68 1.52 11.75; O80 2.23 3.57 12.40; Si82 3.54 2.72 12.81; O86 4.83 3.68 12.81; F99 8.73 4.64 13.82; F102 7.03 2.39 14.36; Al105 6.76 3.26 15.73; Cl106 3.34 2.00 14.69; Cl107 7.31 2.39 17.52; Cl108 5.89 5.13 15.64", "the path's end": "O58 3.70 1.54 11.74; O80 2.24 3.60 12.38; Si82 3.53 2.73 12.83; O86 4.83 3.67 12.83; F99 8.74 4.63 13.81; F102 7.39 2.50 14.43; Al105 7.85 3.80 15.35; Cl106 3.24 1.97 14.66; Cl107 9.44 3.52 16.66; Cl108 6.36 5.22 15.71"}, "run_times": ["search for a molecule's low forms with the learned potential OrbMol-v2, 2 runs (4 atoms): 10 to 14 s each on 8 vCPUs (AMD EPYC).", "search for the step's paths with the learned potential PET-MAD and D3(BJ) (108 atoms): 3,344 s on 16 vCPUs (AMD EPYC).", "r²SCAN+rVV10 relaxation, with the learned potential PET-MAD choosing the steps, 7 runs (104 to 108 atoms): 36 to 468 s each on 16 vCPUs (AMD EPYC, Intel Xeon).", "r²SCAN+rVV10 single point, with a search for lower electronic states, 12 runs (104 to 108 atoms): 45 to 334 s each on 16 vCPUs (AMD EPYC, Intel Xeon, Intel Xeon Platinum 8488C).", "r²SCAN+rVV10 relaxation of a molecule in the DFT code, with the learned potential PET-MAD choosing the steps, 3 runs (4 atoms): 24 to 54 s each on 8 vCPUs (Intel Xeon).", "r²SCAN+rVV10 single point of a molecule in the DFT code, with a search for lower electronic states, 5 runs (4 atoms): 20 to 97 s each on 8 vCPUs (AMD EPYC, Intel Xeon).", "r²SCAN+rVV10 search for saddles and their ends in the DFT code, with the learned potential PET-MAD choosing the steps (108 atoms): 1,373 s on 16 vCPUs (AMD EPYC).", "rev-vdW-DF2 single point of a molecule in the DFT code, with a search for lower electronic states, 4 runs (4 atoms): 22 to 67 s each on 8 vCPUs (AMD EPYC, Intel Xeon).", "RPBE single point of a molecule in the DFT code, with a search for lower electronic states, 4 runs (4 atoms): 10 to 31 s each on 8 vCPUs (AMD EPYC, Intel Xeon).", "HSE06-D3(BJ) single point of a molecule in the DFT code, with a search for lower electronic states, 4 runs (4 atoms): 23 to 74 s each on 8 vCPUs (AMD EPYC, Intel Xeon).", "ωB97M-V single point of a molecule in the DFT code, with a search for lower electronic states, 4 runs (4 atoms): 54 to 156 s each on 8 vCPUs (AMD EPYC, Intel Xeon).", "rev-vdW-DF2 single point, with a search for lower electronic states, 3 runs (104 atoms): 32 to 58 s each on 16 vCPUs (AMD EPYC).", "RPBE single point, with a search for lower electronic states, 3 runs (104 atoms): 19 to 37 s each on 16 vCPUs (AMD EPYC).", "HSE06-D3(BJ) single point, with a search for lower electronic states, 2 runs (104 atoms): 16 to 18 s each on one H200.", "ωB97M-V single point, with a search for lower electronic states, 2 runs (104 atoms): 29 to 30 s each on one H200.", "rev-vdW-DF2 single points on 5 structures in the DFT code, with a search for lower electronic states (108 atoms): 333 s on 16 vCPUs (AMD EPYC 9755).", "RPBE single points on 5 structures in the DFT code, with a search for lower electronic states (108 atoms): 258 s on 16 vCPUs (Intel Xeon).", "HSE06-D3(BJ) single points on 5 structures in the DFT code, with a search for lower electronic states (108 atoms): 67 s on one H100.", "ωB97M-V single points on 5 structures in the DFT code, with a search for lower electronic states (108 atoms): 136 s on one H100.", "r²SCAN+rVV10 force constants by finite differences in the DFT code, 6 runs (104 to 108 atoms): 197 to 1,376 s each on 16 vCPUs (AMD EPYC, Intel Xeon).", "r²SCAN+rVV10 force constants by finite differences in the DFT code, 2 runs (4 atoms): 134 to 304 s each on 8 vCPUs (Intel Xeon).", "search for bound states with the learned potential PET-MAD and D3(BJ) (108 atoms): 133 s on 16 vCPUs (Intel Xeon).", "HSE06-D3(BJ) single point, with a search for lower electronic states (104 atoms): 127 s on 16 vCPUs (AMD EPYC).", "ωB97M-V single point, with a search for lower electronic states (104 atoms): 360 s on 16 vCPUs (AMD EPYC).", "search for low forms with the learned potential PET-MAD and D3(BJ) (104 atoms): 664 s on 16 vCPUs (AMD EPYC).", "r²SCAN+rVV10 relaxation of a molecule in the DFT code, with the learned potential OrbMol-v2 choosing the steps, 2 runs (4 atoms): 14 to 15 s each on 16 vCPUs (AMD EPYC).", "single points of a molecule or a capped cluster in HSE06-D3(BJ), ωB97M-V, r²SCAN+rVV10, in a triple-zeta basis, in the DFT code, 8 runs (4 to 17 atoms): 6 to 20 s each on 8 vCPUs (AMD EPYC).", "CCSD(T) of a molecule or a capped cluster in a triple-zeta basis, with MP2 in a quadruple-zeta one, in the DFT code, 2 runs (13 atoms): 30 to 67 s each on 16 vCPUs (Intel Xeon, Intel Xeon 6975P-C).", "CCSD(T) of a molecule or a capped cluster in a triple-zeta basis, with MP2 in a quadruple-zeta one, in the DFT code, 2 runs (4 atoms): 9 to 11 s each on 8 vCPUs (AMD EPYC, AMD EPYC 9755).", "CCSD(T) of a molecule or a capped cluster in a triple-zeta basis, with MP2 in a quadruple-zeta one, in the DFT code, 4 runs (17 atoms): 41 to 105 s each on 32 vCPUs (AMD EPYC)."]}